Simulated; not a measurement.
{"formula": "Rh3Zn2Ga", "space_group": "P-3m1", "property": "electric field gradients and quadrupole couplings", "method": {"name": "r²SCAN", "program": "dft", "known_error": "In our tests on 74 crystals, 83 quadrupole couplings of various elements lay typically 10% from the measured ones, and within 25% four times in five, though small ones can be far off."}, "notes": ["The gradients are for atoms at rest. Vzz is the tensor's principal value of largest size. A coupling is the size of eQVzz/h, for the isotope's tabulated quadrupole moment Q (Stone, IAEA, INDC(NDS)-0833, 2021). A site's number counts its element's sites in the structure's order."], "caution": "Some of these results are doubtful; see the notes after them.", "values": {"sites": {"Rh1": {"Vzz_1e21_V_per_m2": -1.07, "asymmetry": 0.0}, "Rh2": {"Vzz_1e21_V_per_m2": null}, "Rh3": {"Vzz_1e21_V_per_m2": null}, "Zn1": {"Vzz_1e21_V_per_m2": -0.61, "asymmetry": 0.0, "isotope": "67Zn", "quadrupole_coupling_size_MHz": 1.8, "highest_NQR_line_MHz": 0.54}, "Zn2": {"Vzz_1e21_V_per_m2": 0.09, "asymmetry": 0.0, "isotope": "67Zn", "quadrupole_coupling_size_MHz": 0.276, "highest_NQR_line_MHz": 0.083}, "Zn3": {"Vzz_1e21_V_per_m2": 0.45, "asymmetry": 0.0, "isotope": "67Zn", "quadrupole_coupling_size_MHz": 1.32, "highest_NQR_line_MHz": 0.395}, "Ga": {"Vzz_1e21_V_per_m2": -0.26, "asymmetry": 0.0, "Vzz_axis": "along c (towards a neighbouring Rh)", "isotope": "69Ga", "quadrupole_coupling_size_MHz": 1.07, "highest_NQR_line_MHz": 0.534}}}, "structure": {"cell": {"a": 4.225, "c": 10.346}, "sites": [["Rh", "2c", 0, 0, 0.2473], ["Rh", "2d", "1/3", "2/3", 0.0832], ["Rh", "2d", "1/3", "2/3", 0.5864], ["Zn", "1a", 0, 0, 0], ["Zn", "1b", 0, 0, 0.5], ["Zn", "2d", "1/3", "2/3", 0.3373], ["Ga", "2d", "1/3", "2/3", 0.8332]], "relaxed_in": "r²SCAN", "starting_structure": "a guess, made by putting other elements into another crystal's structure, and relaxing or resizing it with learned potentials"}, "ground_state": {"method": "r²SCAN", "program": "dft", "energy_above_hull_meV_per_atom": 0, "magnetic_order": "none"}, "notes_on_the_results": {"notes": ["In 10²¹ V/m², Vzz comes out as +0.41 (asymmetry 0.00) at Rh2 and +0.82 (asymmetry 0.00) at Rh3. That isn't given as a value, since it changes much with the k-points.", "At Ga, a coarser mesh of k-points changes the gradient by 6%.", "By Löwdin's projections, Ga's p orbital along the axis of Vzz holds 0.84 electrons, and the two across it 0.83 each on average. These counts move charge from anions to cations, so they compare only between sites with like neighbours, and to about 0.03 electron. In our tests an imbalance of under 0.2 electron followed the gradient poorly.", "At Rh1, Zn1, Zn2 and Zn3, a coarser mesh of k-points may change the gradient by up to a quarter, or by 0.04 × 10²¹ V/m² where it is small."]}, "run_times": {"this_property": ["r²SCAN single point with electric field gradients (12 atoms, 1,125 k-points): 24 s on 16 vCPUs (Intel Xeon).", "r²SCAN single point with electric field gradients (12 atoms, 576 k-points): 41 s on 4 vCPUs (Intel Xeon).", "r²SCAN single point (12 atoms, 576 k-points): 49 s on 4 vCPUs (Intel Xeon).", "Together these used 12 vCPU-minutes."]}}